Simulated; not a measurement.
{"formula": "C20H18N2O6", "space_group": "P-1", "property": "Bader charges", "method": {"name": "r²SCAN+rVV10, with Bader's analysis of the density", "program": "our DFT code", "known_error": "In our tests on over 100 crystals, our DFT code's and VASP's mean charges of an element differed by 0.01 e in the median, and by about 0.3 e at most, in perchlorates, where our DFT code's match a calculation with all the electrons."}, "notes": ["Sites are numbered by element in the order of the structure's list, and are given only where an element's atoms differ by 0.05 e or more.", "A Bader charge is not an oxidation state: in a salt it's usually smaller, and in an alloy it also counts how the atoms share the space.", "Our own script averages the atoms' charges, and gives any maximum of the density on a bond between two like atoms of a non-metal or metalloid to those atoms."], "caution": "The crystal's structure or ground state is in some doubt; see the notes after the results.", "values": {"mean_charges_e": {"C": 0.42, "H": 0.06, "O": -1.17, "N": -1.23}, "charges_of_unlike_sites_e": {"C1": 0.05, "C2": 0.01, "C3": 0.0, "C4": 1.53, "C5": 1.59, "C6": 0.33, "C7": 0.33, "C8": 0.42, "C9": -0.03, "C10": -0.05, "H1": 0.15, "H2": 0.07, "H3": 0.05, "H4": 0.06, "H5": 0.07, "H6": 0.07, "H7": 0.03, "H8": 0.05, "H9": 0.02, "O1": -1.21, "O2": -1.11, "O3": -1.2}, "mean_basin_volumes_Å3": {"C": 8.6, "H": 6.2, "O": 16.8, "N": 10.3}}, "structure": {"cell": {"a": 6.979, "b": 7.538, "c": 8.032, "alpha": 76.2, "beta": 83.35, "gamma": 84.87}, "sites": [["C", "2i", 0.0253, 0.1005, 0.1288], ["C", "2i", 0.0384, 0.0761, 0.8283], ["C", "2i", 0.0627, 0.172, 0.9536], ["C", "2i", 0.0945, 0.1921, 0.6597], ["C", "2i", 0.1398, 0.3485, 0.8629], ["C", "2i", 0.3211, 0.5611, 0.269], ["C", "2i", 0.3502, 0.7731, 0.4572], ["C", "2i", 0.4216, 0.8696, 0.1455], ["C", "2i", 0.4478, 0.833, 0.9803], ["C", "2i", 0.4765, 0.0404, 0.1607], ["H", "2i", 0.044, 0.1752, 0.2249], ["H", "2i", 0.2514, 0.4832, 0.3886], ["H", "2i", 0.2331, 0.5607, 0.1653], ["H", "2i", 0.2816, 0.6622, 0.5508], ["H", "2i", 0.2727, 0.9014, 0.4726], ["H", "2i", 0.4088, 0.7043, 0.9609], ["H", "2i", 0.4622, 0.4926, 0.2395], ["H", "2i", 0.4573, 0.0761, 0.2847], ["H", "2i", 0.5006, 0.7739, 0.4847], ["O", "2i", 0.1039, 0.1699, 0.5158], ["O", "2i", 0.1517, 0.3564, 0.6875], ["O", "2i", 0.1925, 0.4711, 0.9141], ["N", "2i", 0.3394, 0.7462, 0.2854]], "relaxed_in": "r²SCAN+rVV10", "starting_structure": "a measured one from the Crystallography Open Database"}, "ground_state": {"method": "r²SCAN+rVV10", "program": "our DFT code", "energy_above_hull_meV_per_atom": 222, "magnetic_order": "none"}, "notes_on_the_results": {"notes": ["The remaining notes are on the crystal's structure and ground state.", "Its volume ends 9% smaller than in the measured structure from which it began. The calculation leaves out thermal and zero-point expansion.", "In r²SCAN+rVV10, a gap as narrow as this crystal's is often half the real one, or less."]}, "run_times": {"this_property": ["Our DFT code, r²SCAN+rVV10 single point with Bader charges (46 atoms, 120 k-points): 29 s on 16 vCPUs (AMD EPYC)."]}}